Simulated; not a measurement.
{"formula": "AuV3O9", "space_group": "C2/c", "property": "relaxed structure and formation energy", "method": {"name": "r²SCAN", "program": "dft", "known_error": "On oxides and halides in our tests, it missed measured formation enthalpies by 0.07 eV per atom and volumes by 1% on average. Its competing phases and elements may have used one too. Put on one zero, their energies agreed within 0.13 meV per atom in nine of ten, but about one magnetic run in fifty ended in another state."}, "notes": ["A learned potential took the relaxation's first steps, and DFT finished it. No distortion of lower symmetry was looked for, except any that an order of spins or orbitals brings, so the crystal may be unstable against one.", "The values with spin–orbit coupling rest on a further run, with no atom moved. All the others leave it out.", "The hull is built from a list of measured and predicted phases of these elements, in the same method. Most of those were relaxed by a learned potential and then loosely by DFT, which in a few left the potential's cell as it was.", "In our tests the cohesive energies of 22 transition metals missed by 0.4 eV per atom on average, and a compound carries its elements' errors in proportion.", "A label such as V1 counts that element's sites, in the structure's order.", "The formation energy is relative to fcc Au, bcc V and O₂ molecules.", "Our list of phases has no other structure of this formula, so none was compared.", "In our tests on compounds of Rh, Ir, Pd, Pt or Au with oxygen or a halogen, the gap in r²SCAN was typically 30 to 50% narrower than HSE06's, which may itself be too wide.", "With spin–orbit coupling a gap in r²SCAN is usually too narrow, so it needn't be nearer the real one than the gap without."], "values": {"formation_energy_eV_per_atom": -1.983, "energy_above_hull_meV_per_atom": 46, "cohesive_energy_eV_per_atom": 5.29, "band_gap_eV": 1.78, "gap_is_direct": false, "least_direct_gap_eV": 1.82, "density_g_per_cm3": 3.83, "volume_Å3_per_atom": 16.47, "magnetic_order": "none", "formation_energy_with_spin_orbit_eV_per_atom": -1.991, "band_gap_with_spin_orbit_eV": 1.67, "least_direct_gap_with_spin_orbit_eV": 1.72, "dimensions_of_bonding": 3, "is_polar": false, "nearest_neighbours_Å": {"V–O": 1.59, "Au–O": 1.96}, "neighbours": {"Au": "6 O (2 at 1.96, 2 at 1.97 and 2 at 2.74 Å) [AuO₄ square]", "V1 and V2": "4 O at 1.59 to 1.81 Å [VO₄ tetrahedron, uneven bonds, angles 105 to 114°]", "O1": "2 V at 1.77 Å (180° apart)", "O2": "2 V at 1.73 and 1.81 Å (143° apart)", "O3 and O5": "1 V at 1.69 to 1.72 Å and 1 Au at 1.96 to 1.97 Å (V–O–Au 126 to 151°)", "O4": "1 V at 1.59 Å and 1 Au at 2.74 Å (V–O–Au 136°)"}, "shortest_distances_of_other_pairs_Å": {"Au–V": 3.3, "V–V": 3.36}, "lowest_mixture_of_other_formulas": [{"formula": "V2O5", "space_group": "P4/n", "share_of_atoms": 0.808, "formation_energy_eV_per_atom": -2.478, "structure_is_from": "our own calculations"}, {"formula": "Au2O3", "space_group": "Fdd2", "share_of_atoms": 0.192, "formation_energy_eV_per_atom": -0.144, "structure_is_from": "the Materials Project"}], "energy_above_that_mixture_meV_per_atom": 46}, "structure": {"cell": {"a": 13.985, "b": 7.355, "c": 9.844, "beta": 122.24}, "sites": [["Au", "4c", 0.25, 0.25, 0], ["V", "4e", 0, 0.5008, 0.25], ["V", "8f", 0.102, 0.1388, 0.1592], ["O", "4a", 0, 0, 0], ["O", "8f", 0.049, 0.3644, 0.1568], ["O", "8f", 0.1024, 0.3692, 0.8965], ["O", "8f", 0.1334, 0.05, 0.3252], ["O", "8f", 0.2284, 0.1524, 0.1687]], "relaxed_in": "r²SCAN", "before_relaxation": {"source": "a calculated one from the Alexandria database", "space_group": "C2/c", "cell": {"a": 14.212, "b": 7.582, "c": 10.225, "beta": 123.39}, "sites": [["Au", "4c", 0.25, 0.25, 0], ["V", "4e", 0, 0.494, 0.25], ["V", "8f", 0.1035, 0.1381, 0.1583], ["O", "4a", 0, 0, 0], ["O", "8f", 0.0488, 0.3584, 0.1593], ["O", "8f", 0.104, 0.3777, 0.8986], ["O", "8f", 0.1398, 0.0469, 0.3235], ["O", "8f", 0.23, 0.1569, 0.1673]]}}, "notes_on_the_results": {"notes": ["Through its 6 O, Au shares corners with 6 V. Through its 4 O, each V shares corners with 2 Au and 2 V (V–O–V 143 to 180°).", "The V₂O₅ in the mixture lies 12 meV per atom below a measured form, which is in space group Pmmn (COD 2020756).", "No moments survive from a start with parallel spins.", "The band gap is indirect, from the zone-boundary point k = (0.5, 0.5, −0.5) to Γ. The least direct gap lies at Γ. Here k is in the reciprocal axes of the conventional cell."]}, "run_times": {"relaxation_and_ground_state": ["The learned potential PET-OMat, first guess at the structure, which DFT may not use (26 atoms): 14 s on 4 vCPUs (AMD EPYC).", "r²SCAN single point, 2 runs (26 atoms): 11 s (3×3×3 k-mesh, spin-polarised) and 16 s (100 k-points) on 16 vCPUs (AMD EPYC).", "r²SCAN single point (26 atoms, 16 k-points): 15 s on 4 vCPUs (AMD EPYC).", "r²SCAN relaxation (26 atoms, 3×3×3 k-mesh, 11 steps): 21 s on 16 vCPUs (AMD EPYC).", "r²SCAN single point with band energies, 2 runs (26 atoms, 3×3×3 k-mesh): 9 s (bands at 25 k-points) and 14 s (bands at 66 k-points) on 16 vCPUs (AMD EPYC).", "r²SCAN+SOC single point with band energies, 2 runs (26 atoms, 16 k-points): 21 s (bands at 11 k-points) and 26 s (with a search for the band edges over many further k-points) on 16 vCPUs (AMD EPYC).", "Together these used 33 vCPU-minutes."]}}